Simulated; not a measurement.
{"formula": "Sc6InSi2", "space_group": "Immm", "property": "relaxed structure and formation energy", "method": {"name": "r²SCAN", "program": "dft", "known_error": "On alloys and other crystals with few anions or none in our tests, it missed measured formation enthalpies by 0.05 eV per atom and volumes by 1.5% on average. Its competing phases and elements may have used any of our builds. Put on one zero, their energies agreed within 0.13 meV per atom in nine of ten, but about one magnetic run in fifty ended in another state."}, "notes": ["A learned potential took the relaxation's first steps, and DFT finished it. No distortion of lower symmetry was looked for, except any that an order of spins or orbitals brings, so the crystal may be unstable against one.", "The hull is built from a list of measured and predicted phases of these elements, in the same method. Most of those were relaxed by a learned potential and then loosely by DFT, which in a few left the potential's cell as it was.", "In our tests the cohesive energies of 22 transition metals missed by 0.4 eV per atom on average, and a compound carries its elements' errors in proportion.", "The states at the Fermi level are averaged over about 0.1 eV.", "A label such as Sc1 counts that element's sites, in the structure's order.", "The formation energy is relative to hcp Sc (ferromagnetic in r²SCAN, unlike the real metal; the moments lower that metal by about 40 meV per Sc atom), tetragonal In and diamond Si.", "Our list of phases has no other structure of this formula, so none was compared."], "caution": "Some of these results are doubtful; see the notes after them.", "values": {"formation_energy_eV_per_atom": -0.606, "energy_above_hull_meV_per_atom": 40, "cohesive_energy_eV_per_atom": 4.6, "band_gap_eV": 0.0, "states_at_fermi_level_per_eV_per_atom": 0.68, "unenhanced_sommerfeld_coefficient_mJ_per_K2_per_mol_of_atoms": 1.61, "density_g_per_cm3": 3.81, "volume_Å3_per_atom": 21.34, "magnetic_order": "ferromagnetic", "kind_of_order_is_decided_in_this_method": false, "net_moment_μB_per_formula_unit": 2.2, "dimensions_of_bonding": 3, "is_polar": false, "nearest_neighbours_Å": {"Si–Si": 2.39, "Sc–Si": 2.66, "Sc–In": 3.0}, "neighbours": {"Sc1": "3 Si (1 at 2.66 and 2 at 2.82 Å), 1 In at 3.16 Å and 10 Sc at 3.22 to 3.59 Å", "Sc2": "2 Si at 2.75 and 2.92 Å, 2 In at 3.02 and 3.11 Å and 9 Sc at 3.22 to 3.64 Å", "Sc3": "3 Si (2 at 2.81 and 1 at 2.88 Å), 2 In at 3.00 and 3.35 Å and 9 Sc at 3.30 to 3.59 Å", "In1": "8 Sc (4 at 3.00 and 4 at 3.02 Å) and 2 Si at 3.13 Å", "In2": "12 Sc (4 at 3.11, 4 at 3.16 and 4 at 3.35 Å) [icosahedron]", "Si1": "1 Si at 2.58 Å, 8 Sc (2 at 2.75, 4 at 2.82 and 2 at 2.88 Å) and 1 In at 3.13 Å", "Si2": "1 Si at 2.39 Å and 8 Sc (2 at 2.66, 4 at 2.81 and 2 at 2.92 Å)"}, "lowest_mixture_of_other_formulas": [{"formula": "Sc5Si3", "space_group": "P6_3/mcm", "share_of_atoms": 0.593, "formation_energy_eV_per_atom": -0.81, "structure_is_from": "the Materials Project"}, {"formula": "Sc3In", "space_group": "P6_3/mmc", "share_of_atoms": 0.296, "formation_energy_eV_per_atom": -0.382, "structure_is_from": "the Materials Project"}, {"formula": "Sc2In", "space_group": "P6_3/mmc", "share_of_atoms": 0.111, "formation_energy_eV_per_atom": -0.477, "structure_is_from": "the Materials Project"}], "energy_above_that_mixture_meV_per_atom": 40}, "structure": {"cell": {"a": 8.834, "b": 8.815, "c": 9.864}, "sites": [["Sc", "8l", 0, 0.2976, 0.3213], ["Sc", "8m", 0.2058, 0, 0.2447], ["Sc", "8n", 0.1899, 0.2822, 0], ["In", "2a", 0, 0, 0], ["In", "2c", 0.5, 0.5, 0], ["Si", "4e", 0.3538, 0, 0], ["Si", "4j", 0.5, 0, 0.3791]], "relaxed_in": "r²SCAN", "before_relaxation": {"source": "a calculated one from the Alexandria database", "space_group": "Immm", "cell": {"a": 8.829, "b": 8.87, "c": 9.795}, "sites": [["Sc", "8l", 0, 0.2973, 0.3205], ["Sc", "8m", 0.205, 0, 0.2457], ["Sc", "8n", 0.1868, 0.2811, 0], ["In", "2a", 0, 0, 0], ["In", "2c", 0.5, 0.5, 0], ["Si", "4e", 0.3544, 0, 0], ["Si", "4j", 0.5, 0, 0.3789]]}}, "notes_on_the_results": {"notes": ["Another state ties with parallel spins, which are shown by convention.", "The magnetic order is undecided, since the lowest states are too close to rank with confidence. DFT often gives a metal weak moments that the real one lacks, so this one's may not be real."]}, "run_times": {"relaxation_and_ground_state": ["The learned potential PET-MAD, first guess at the structure, which DFT may not use (18 atoms): 14 s on 4 vCPUs (AMD EPYC).", "r²SCAN single point, 2 runs (18 atoms): 18 s (5×5×5 k-mesh, light settings) and 33 s (3×3×3 k-mesh, spin-polarised) on 4 vCPUs (AMD EPYC).", "r²SCAN single point, 52 runs (spin-polarised): from 19 s (18 atoms, 128 k-points, light settings) to 2.0 min (36 atoms, 64 k-points, light settings) on 16 vCPUs, summing to 54 min.", "r²SCAN relaxation, 2 runs (spin-polarised): 61 s (18 atoms, 108 k-points, 7 steps) and 1.7 min (36 atoms, 54 k-points, 5 steps) on 16 vCPUs (AMD EPYC).", "r²SCAN single point with band energies (18 atoms, 256 k-points, bands at 102 k-points, spin-polarised): 88 s on 16 vCPUs (AMD EPYC).", "Together these used 16 vCPU-hours."]}}